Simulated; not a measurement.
{"formula": "Ba2SmInTe5", "space_group": "Cmc2_1", "property": "relaxed structure and ground state", "method": {"name": "r²SCAN+D4", "program": "our DFT code", "in_general": "The crystal is relaxed with density functional theory in our DFT code, a plane-wave PAW code, using r²SCAN+D4, with spin. That is r²SCAN, a meta-GGA functional, with the D4 correction for dispersion forces. DFT starts from a learned potential's guess (PET-MAD or PET-OMat) where that lies near the starting structure, and from the starting structure too where the guess goes far. A few collinear magnetic orders are tried wherever a moment survives, and the relaxation keeps the starting symmetry unless such an order lowers it. All this is at 0 K, for perfectly ordered crystals, without zero-point energy, spin–orbit coupling or a Hubbard U. D4 adds an attraction between pairs of atoms, whose strength goes by their elements, their numbers of neighbours and their estimated charges, and a term for triples. For many elements the pairs' strength can change abruptly with the number of neighbours, which put steps of up to 40 meV per atom in the energies of their measured crystals as we scaled the cells. Such steps turned up with Be, Na, Mg, K, Ca, Cr, Mn, Fe, Co, Ni, Rb, Sr, Tc, Ru, Pd, In, Sn, Cs, Ba, Eu, Re, Os, Tl and Pb, though seldom with some of them. Smaller ones, of up to about 7 meV per atom, also turned up with some of the other elements, most often Mo and W.", "caveats": ["Sm's empty 4f level may really lie below the conduction band, and narrow the gap.", "Holding 4f in the core leaves false steps in formation energy. Beyond La's own error against measurement, our sesquioxides in plain r²SCAN are bound too weakly by 0.4 eV for each Pr, 0.25 for Nd and 0.1 for Sm, and too strongly by up to 0.1 for Tb to Er and 0.2 for Tm.", "The steps are smaller in alloys. The energy above competing phases mostly cancels these steps. A frozen 4f shell overstates the lanthanides' contraction. In our r²SCAN tests against measured cells, insulators' volumes were typically 2% too large with Pr or Nd and 1 to 2% too small with Dy to Tm, against 0.5% too large with Y, La or Lu.", "Spin–orbit coupling, which is left out, may narrow this gap. In our tests on 257 tellurides, pooled over methods from PBE and r²SCAN to hybrids and G₀W₀, it took 0.2 eV off the gap in the median, and up to 0.6.", "Our PAW files hold the 4f electrons of Sm in the core, as those of a trivalent ion, so its 4f moments and levels are left out unless a method treats that shell by name."]}, "notes": ["Sm is calculated as trivalent, with its 4f electrons held in the core, so their moment and levels are left out. Its PAW file is pslibrary's, regenerated by Quantum ESPRESSO 7.5's atomic code with an added f projector that was set by agreement with VASP.", "Holding 4f in the core leaves false steps in formation energy. Beyond La's own error against measurement, our sesquioxides in plain r²SCAN are bound too weakly by 0.4 eV for each Pr, 0.25 for Nd and 0.1 for Sm, and too strongly by up to 0.1 for Tb to Er and 0.2 for Tm. Gd's and Lu's, with 4f in the valence, are 0.15 and 0.2 too weak on that scale. The steps are smaller in alloys. The energy above competing phases mostly cancels these steps. A frozen 4f shell overstates the lanthanides' contraction. In our r²SCAN tests against measured cells, insulators' volumes were typically 2% too large with Pr or Nd and 1 to 2% too small with Dy to Tm, against 0.5% too large with Y, La or Lu. Sm's empty 4f level may really lie below the conduction band, and narrow the gap.", "The dispersion term of r²SCAN+D4 can change abruptly with an atom's number of neighbours. As we scaled measured crystals' cells, this put steps of up to 8 meV per atom in the energies of some with In, and of up to 10 meV per atom in the energies of some with Ba. We didn't check this crystal or its elements' references for such a step. One could make its cell and energy wrong."], "structure": {"cell": {"a": 4.579, "b": 20.418, "c": 14.251}, "sites": [["Ba", "4a", 0, 0.1186, 0], ["Ba", "4a", 0, 0.1291, 0.3651], ["Sm", "4a", 0, 0.209, 0.6636], ["In", "4a", 0, 0.4433, 0.2481], ["Te", "4a", 0, 0.0477, 0.6319], ["Te", "4a", 0, 0.2922, 0.0174], ["Te", "4a", 0, 0.3108, 0.319], ["Te", "4a", 0, 0.3573, 0.6804], ["Te", "4a", 0, 0.4961, 0.9193]], "relaxed_in": "r²SCAN+D4", "starting_structure": "a measured one from the Crystallography Open Database", "before_relaxation": {"space_group": "Cmc2_1", "cell": {"a": 4.535, "b": 20.151, "c": 14.086}, "sites": [["Ba", "4a", 0, 0.1184, 0], ["Ba", "4a", 0, 0.1293, 0.3657], ["Sm", "4a", 0, 0.2089, 0.6646], ["In", "4a", 0, 0.444, 0.2475], ["Te", "4a", 0, 0.0476, 0.631], ["Te", "4a", 0, 0.2924, 0.0178], ["Te", "4a", 0, 0.3107, 0.3205], ["Te", "4a", 0, 0.3584, 0.6809], ["Te", "4a", 0, 0.496, 0.9199]]}}, "values": {"volume_Å3_per_atom": 37.01, "density_g_per_cm3": 5.87, "band_gap_eV": 1.05, "least_direct_gap_eV": 1.05, "magnetic_order_without_4f_moments": "none"}, "measured": ["Measured at 153 K: a = 4.535 Å, b = 20.151 Å and c = 14.086 Å (Yin et al., Inorganic Chemistry, 2012; COD 4330902). The relaxed volume is 3.5% larger. In the measured cell, the relaxed fractional coordinates put every atom within 0.03 Å of its measured place."], "notes_on_the_results": {"notes": ["Relaxed Ba₂SmInTe₅: space group Cmc2_1, 18 atoms in the primitive cell, 37.01 Å³ per atom, 5.87 g/cm³", "Neighbours: Ba1 and Ba2 have 8 Te at 3.48 to 4.15 Å [more Te from 4.91 Å]. Sm has 6 Te at 3.04 to 3.32 Å [SmTe₆ octahedron, angles 84 to 95°]. In has 4 Te (1 at 2.74, 2 at 2.83 and 1 at 2.89 Å) [InTe₄, with angles of 96, 105, 108 and 119°]. Te1 has 2 In at 2.83 Å (108° apart), 1 Sm at 3.32 Å and 2 Ba at 3.88 and 4.15 Å. Te2 has 2 Sm at 3.10 Å (95° apart) and 3 Ba (2 at 3.54 and 1 at 3.55 Å). Te3 has 1 In at 2.89 Å, 2 Sm at 3.21 Å and 3 Ba (2 at 3.74 and 1 at 3.77 Å). Te4 has 1 Sm at 3.04 Å and 4 Ba (2 at 3.48 and 2 at 3.50 Å). Te5 has 1 In at 2.74 Å and 4 Ba (2 at 3.52 and 2 at 3.58 Å).", "Formation energy: −1.583 eV per atom, from bcc Ba (space group Im-3m), rhombohedral Sm (space group R-3m), fcc In (space group Fm-3m, not its usual form) and trigonal Te (space group P3_121).", "Magnetism: no moments survive from a start with parallel spins. Sm's 4f moment is left out, since its 4f electrons are held in the core.", "Band gap (r²SCAN+D4): 1.05 eV, direct, at Γ. Spin–orbit coupling, which is left out, may narrow this gap. In our tests on 257 tellurides, pooled over methods from PBE and r²SCAN to hybrids and G₀W₀, it took 0.2 eV off the gap in the median, and up to 0.6."]}, "run_times": {"this_calculation": ["The learned potential PET-OMat, first guess at the structure, which DFT may not use (18 atoms): 9 s on 4 vCPUs (AMD EPYC).", "Our DFT code, r²SCAN+D4 single point (18 atoms, 20 k-points, spin-polarised): 1.8 min on 4 vCPUs (AMD EPYC).", "Our DFT code, r²SCAN+D4 relaxation, 2 runs (18 atoms): 21 s (81 k-points, 4 steps) and 22 s (20 k-points, 7 steps) on 16 vCPUs (AMD EPYC).", "Our DFT code, r²SCAN+D4 single point with band energies (18 atoms, 20 k-points, bands at 26 k-points): 15 s on 16 vCPUs (AMD EPYC).", "Our DFT code, r²SCAN+D4 single point with band energies (18 atoms, 20 k-points, bands at 4 k-points): 61 s on 4 vCPUs (AMD EPYC).", "Together these used 27 vCPU-minutes."]}}